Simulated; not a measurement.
{"formula": "La5Co2", "space_group": "C2/c", "property": "Bader charges", "method": {"name": "r²SCAN, with Bader's analysis of the density", "program": "our DFT code", "known_error": "In our tests on over 100 crystals, our DFT code's and VASP's mean charges of an element differed by 0.01 e in the median, and by about 0.3 e at most, in perchlorates, where our DFT code's match a calculation with all the electrons."}, "notes": ["Sites are numbered by element in the order of the structure's list, and are given only where an element's atoms differ by 0.05 e or more.", "A Bader charge is not an oxidation state: in a salt it's usually smaller, and in an alloy it also counts how the atoms share the space.", "Our own script averages the atoms' charges, and gives any maximum of the density on a bond between two like atoms of a non-metal or metalloid to those atoms.", "Electrons between the atoms, as in an electride, count as an atom's unless the density has a maximum there.", "The remaining notes are on the crystal's structure and ground state.", "r²SCAN puts the magnetic metals Cr, Fe and Co too low in energy beside many of their compounds, so one that has been made can seem unstable, most of all where that element is among its competing phases."], "structure": {"cell": {"a": 16.585, "b": 6.858, "c": 7.046, "beta": 92.93}, "sites": [["La", "4e", 0, 0.0842, 0.25], ["La", "8f", 0.092, 0.3728, 0.883], ["La", "8f", 0.2156, 0.0705, 0.3478], ["Co", "8f", 0.1095, 0.2163, 0.5921]], "relaxed_in": "r²SCAN", "starting_structure": "a calculated one from the Alexandria database"}, "values": {"mean_charges_e": {"La": 0.67, "Co": -1.68}, "charges_of_unlike_sites_e": {"La1": 0.87, "La2": 0.63, "La3": 0.62}, "mean_basin_volumes_Å3": {"La": 29.7, "Co": 25.8}}, "ground_state": {"method": "r²SCAN", "program": "our DFT code", "energy_above_hull_meV_per_atom": 29, "magnetic_order": "none"}, "run_times": {"this_property": ["Our DFT code, r²SCAN single point with Bader charges (14 atoms, 240 k-points): 38 s on 16 vCPUs (AMD EPYC)."]}}